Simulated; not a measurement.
{"formula": "PbTiO3", "space_group": "P4mm", "property": "a dopant's or impurity's charge states, levels and formation energy", "of": {"defect": "Co on Pb's site"}, "series": ["Guests on Pb's site in PbTiO3 (P4mm)", "Co on Pb's site in different crystals"], "results": {"r²SCAN": {"method": {"name": "r²SCAN supercell at one k-point, searched from several starting structures in PBEsol, corrected for its size, and set against HSE06's band edges, with the energies of the states that are stable or nearly so from a larger supercell of 115 atoms", "program": "VASP 6.6.1 for the supercells and the alignment of the band edges, and our DFT code for the host's permittivities, gap in HSE06 and competing phases, with our own scripts for the search, the relaxations and the size correction", "known_error": "As it's run here, against 45 measured levels of 3d metals on a site (19 in Si or Ge), this method was 0.21 eV off on average, or 17% of the gap (101% at worst), and mostly too high, where guessing mid-gap is 24% off. Any that it didn't find in the gap (8) count as at its edge. That missed our pass mark, since it often mistook the change from one guest to another. As it's run here, 30 levels of 3d metals were 0.19 eV from measured ones on average, or 22% of their mean depth, and mostly too high. Any that it didn't find in the gap (1) count as at its edge. The tests of the method as it's run here weren't blind: the calculation, and our rules for which values count, were refined after results on those cases had been seen, though nothing was fitted to them. With earlier builds and no larger supercell, a blind test passed our mark on 28 levels of Ti to Cu, nearly all in tetrahedral semiconductors, whose depths were 0.18 eV from measured ones on average (21% of the mean depth), though both in gaps of over 3.5 eV were 0.8 eV too high. Formation energies were checked only for 8 interstitial 3d metals in Si, and were 0.43 eV (16%) from measured ones on average, and mostly too low.", "formation_energies": "They are VASP's, all lowered by 0.09 eV, which is our DFT code's difference from it on single points at a charge of 0, each with its own elements. That is because VASP's PAW files here are lighter."}, "values": {"host_band_gap_in_HSE06_eV": 3.06, "stable_charges": [1, 0, -1], "further_charges_may_be_stable": true, "transition_levels": [{"charges": "+1/0", "above_valence_band_eV": 1.28, "below_conduction_band_eV": 1.77}, {"charges": "0/-1", "above_valence_band_eV": 2.35, "below_conduction_band_eV": 0.7}], "formation_energy_with_fermi_level_at_valence_band_top_eV": {"+1": -0.27, "0": 1.01, "-1": 3.37}, "formation_energy_with_fermi_level_in_mid_gap_eV": 1.01, "growth_for_these_energies": {"favours_the_defect": "most", "chemical_potentials_from_elements_at_0_K_eV": {"Co": 0.0, "Pb": -0.26}, "in_equilibrium_with": ["elemental Co", "solid Co₃O₄ from the Materials Project", "solid PbTi₃O₇ from the Materials Project"]}, "unpaired_electrons": {"+1": 2, "0": null, "-1": null}, "capture_of_a_carrier": {"charge_before": 1, "captures": "electron", "zero_phonon_line_eV": 1.77, "relaxation_energy_eV": 1.38, "mean_phonon_energy_meV": null, "huang_rhys_factor": null, "classical_barrier_to_nonradiative_capture_eV": 0.03, "emission_peak_if_radiative_eV": null, "emission_width_at_300_K_eV": null}}, "bader_charges": {"method": "Bader's partition of r²SCAN's density in our DFT code, on VASP's structures and spins, in units of e. They are usually much smaller than formal charges.", "by_the_cell's_charge": {"+1": {"guest": 1.44, "atom_that_it_replaces": 1.43, "nearest_neighbours": [{"element": "O", "count": 4, "mean_charge": -1.2, "in_the_perfect_crystal": -1.27}]}, "0": {"guest": 1.31, "atom_that_it_replaces": 1.43, "nearest_neighbours": [{"element": "O", "count": 4, "mean_charge": -1.28, "in_the_perfect_crystal": -1.27}]}, "−1": {"guest": 0.92, "atom_that_it_replaces": 1.43, "nearest_neighbours": [{"element": "O", "count": 4, "mean_charge": -1.28, "in_the_perfect_crystal": -1.27}]}}}, "second_code": {"method": "Our DFT code repeated the stable states in r²SCAN as single points on VASP's structures and spins, with its own PAW files and its own energies of the elements. It then searched each for a lower electronic state, with the spin free and the atoms held. The structures, the band edges, any change in a larger supercell and any hydrogen-like estimate are taken from the first calculation, so those aren't checked.", "levels_above_valence_band": {"(+1/0)": {"VASP_eV": 1.28, "dft_eV": 1.36, "difference_as_percent_of_the_gap": 2.6}, "(0/−1)": {"VASP_eV": 2.35, "dft_eV": 2.37, "difference_as_percent_of_the_gap": 0.6}}, "formation_energy_from_the_elements_in_mid_gap": {"VASP_eV": 1.36, "dft_eV": 1.28, "difference_as_percent": -6.5}, "search_by_charge": {"+1": "It found no state more than 0.05 eV lower.", "0": "It found no state more than 0.05 eV lower.", "−1": "It found no state more than 0.05 eV lower."}}}, "HSE06": {"method": {"name": "HSE06 supercell at one k-point, with the atoms relaxed from where r²SCAN left them after a search in PBEsol, and also from where the other hybrid did, and corrected for its size, with r²SCAN's changes of energy in a larger supercell of 115 atoms", "program": "Our DFT code, after the semilocal runs in VASP 6.6.1, with our own scripts for the search, the relaxations and the size correction", "known_error": "As it's run here, against 45 measured levels of 3d metals on a site (19 in Si or Ge), this method was 0.18 eV off on average, or 16% of the gap (101% at worst), where guessing mid-gap is 24% off. Any that it didn't find in the gap (7) count as at its edge. That missed our pass mark, since it often mistook the change from one guest to another. As it's run here, 30 levels of 3d metals were 0.18 eV from measured ones on average, or 21% of their mean depth. Any that it didn't find in the gap (5) count as at its edge. The tests of the method as it's run here weren't blind: the calculation, and our rules for which values count, were refined after results on those cases had been seen, though nothing was fitted to them."}, "values": {"host_band_gap_eV": 3.12, "stable_charges": [1, 0, -1], "further_charges_may_be_stable": true, "transition_levels": [{"charges": "+1/0", "above_valence_band_eV": 0.94, "below_conduction_band_eV": 2.18}, {"charges": "0/-1", "above_valence_band_eV": 2.92, "below_conduction_band_eV": 0.19}], "capture_of_a_carrier": {"charge_before": 1, "captures": "electron", "zero_phonon_line_eV": 2.18, "relaxation_energy_eV": 1.57, "mean_phonon_energy_meV": 73, "huang_rhys_factor": 21.4, "classical_barrier_to_nonradiative_capture_eV": 0.06, "emission_peak_if_radiative_eV": null, "emission_width_at_300_K_eV": null}}}, "DD-RSH-CAM": {"method": {"name": "DD-RSH-CAM supercell at one k-point, with the atoms relaxed from where r²SCAN left them after a search in PBEsol, and also from where the other hybrid did, and corrected for its size, with r²SCAN's changes of energy in a larger supercell of 115 atoms", "program": "Our DFT code, after the semilocal runs in VASP 6.6.1, with our own scripts for the search, the relaxations and the size correction", "known_error": "As it's run here, against 42 measured levels of 3d metals on a site (19 in Si or Ge), this method was 0.23 eV off on average, or 19% of the gap (89% at worst), where guessing mid-gap is 24% off. Any that it didn't find in the gap (7) count as at its edge. That missed our pass mark, since it often mistook the change from one guest to another. It gave no value for 3 more. As it's run here, 27 levels of 3d metals were 0.44 eV from measured ones on average, or 51% of their mean depth. We count that as a miss. Any that it didn't find in the gap (7) count as at its edge. It gave no value for 3 more, which may be the harder ones. The tests of the method as it's run here weren't blind: the calculation, and our rules for which values count, were refined after results on those cases had been seen, though nothing was fitted to them."}, "values": {"host_band_gap_eV": 3.86, "stable_charges": [1, 0, -1], "further_charges_may_be_stable": true, "transition_levels": [{"charges": "+1/0", "above_valence_band_eV": 0.37, "below_conduction_band_eV": 3.49}, {"charges": "0/-1", "above_valence_band_eV": 3.03, "below_conduction_band_eV": 0.83}], "capture_of_a_carrier": {"charge_before": -1, "captures": "hole", "zero_phonon_line_eV": 3.03, "relaxation_energy_eV": 1.13, "mean_phonon_energy_meV": 78, "huang_rhys_factor": 14.5, "classical_barrier_to_nonradiative_capture_eV": 0.8, "emission_peak_if_radiative_eV": 1.9, "emission_width_at_300_K_eV": 0.73}}}}, "agreement": "The functionals r²SCAN, HSE06 and DD-RSH-CAM agree that this defect can turn positive (a donor level) or negative (an acceptor level), and that it is stable at a charge of +1, 0 and −1. A level counts here however deep it is, and needn't dope the crystal. Further charges may be stable in each. Of the levels that can be compared, (+1/0) differs most: r²SCAN, HSE06 and DD-RSH-CAM put it 42%, 30% and 10% of the way up their gaps, and differ by 32% of the gap. These results aren't independent: the hybrids start from r²SCAN's structures and spins, or from each other's, and try no other charge, and r²SCAN takes HSE06's band edges.", "formation_energy_from_the_elements_in_mid_gap": {"about": "The guest comes from its element at 0 K, and any atom that it replaces returns to its own, so no compound limits their chemical potentials. The Fermi level is in the middle of HSE06's gap, and each method has its own lowest charge there. The elements have r²SCAN's structures and magnetic orders in each method, but for weak moments and moves worth under 0.05 eV, and any change that r²SCAN found in a larger supercell is added in each. Unless it's noted otherwise, the r²SCAN and rev-vdW-DF2 values are VASP's, shifted by our DFT code's difference from it on single points in r²SCAN. The HSE06 value comes from the same code and supercells as its levels, with no dispersion forces. The rev-vdW-DF2 value comes from single points in VASP on r²SCAN's structures and spins, at each charge within 0.5 eV of the lowest in r²SCAN. HSE06's and rev-vdW-DF2's formation energies haven't been checked against measurements. The charge in mid-gap is 0 in r²SCAN, 0 in HSE06, +1 in rev-vdW-DF2. HSE06's value rests on elemental Co, and a hybrid is poorly suited to a magnetic metal.", "r²SCAN": {"program": "VASP, shifted towards our DFT code", "charge": 0, "energy_eV": 1.28}, "HSE06": {"program": "our DFT code", "charge": 0, "energy_eV": -0.16, "by_charge_with_fermi_level_at_valence_band_top_eV": {"+1": -1.09, "0": -0.16, "−1": 2.77}}, "rev-vdW-DF2": {"program": "VASP, shifted towards our DFT code", "charge": 1, "energy_eV": 2.07}, "agreement": {"on_the_sign": "they disagree", "spread_eV": 2.23, "spread_as_percent_of_the_mean_size": 191}}, "explaining_quantities": {"about": "These are for the first supercell, and the charges that came out stable, except those whose energy is only an estimate. Each functional relaxes from the last one's structure, and stops once it's predicted to gain under 8 meV more (16 in r²SCAN, after its first step), so distances may be a few hundredths of an Å off its own minimum, or still the last one's. One k-point can split bonds that should be equal, by as much as 6% for a soft centre in a narrow gap, and so a splitting of that size doesn't show a real distortion. A guest's move off its site may be false too. Orbitals are Kohn–Sham ones at the supercell's one k-point, which misses the band edges, and count from that functional's own valence-band top with no correction for the cell's charge, so they aren't transition levels. The nearest atoms needn't all be bonded.", "host_band_edges_on_r²SCAN's_structure_with_the_mean_potentials_aligned": {"r²SCAN": {"valence_band_top_eV": 0.0, "conduction_band_bottom_eV": 2.14}, "HSE06": {"valence_band_top_eV": -0.37, "conduction_band_bottom_eV": 2.69}}, "host_static_permittivity_in_r²SCAN_principal_values": [16.8, 52.2, 52.2], "r²SCAN": {"moments_and_shares": "within VASP's atomic spheres", "nearest_atoms_of_the_replaced_atom_Å": {"O": [2.49, 2.48, 2.49, 2.49, 2.8, 2.8, 2.81, 2.81]}, "by_charge": {"+1": {"nearest_atoms_Å": {"O": [1.82, 1.83, 1.83, 1.83], "Ti": [2.9, 2.9, 2.9, 2.91]}, "guest_off_its_site_Å": 1.32, "largest_move_of_a_host_atom_Å": 0.13, "the_cell's_moment_μB": 2, "moment_on_the_guest_μB": 1.77, "highest_filled_orbital": {"eV": -0.45, "percent_on_the_guest": 76}, "lowest_empty_orbital": {"eV": 1.14, "percent_on_the_guest": 84}}, "0": {"is_settled": false, "nearest_atoms_Å": {"O": [2.0, 2.0, 2.0, 2.0], "Ti": [2.97, 2.97, 2.98, 2.98]}, "guest_off_its_site_Å": 0.92, "largest_move_of_a_host_atom_Å": 0.06, "the_cell's_moment_μB": 3, "moment_on_the_guest_μB": 2.63, "highest_filled_orbital": {"eV": 0.33, "percent_on_the_guest": 87}, "lowest_empty_orbital": {"eV": 2.13, "percent_on_the_guest": 0}}, "-1": {"is_settled": false, "nearest_atoms_Å": {"O": [1.95, 1.95, 2.04, 2.04], "Ti": [2.77, 2.78, 2.78, 2.79]}, "guest_off_its_site_Å": 1.53, "largest_move_of_a_host_atom_Å": 0.12, "the_cell's_moment_μB": 2, "moment_on_the_guest_μB": 2.06, "highest_filled_orbital": {"eV": 1.39, "percent_on_the_guest": 89}, "lowest_empty_orbital": {"eV": 2.24, "percent_on_the_guest": 3}}}}, "HSE06": {"moments_and_shares": "Hirshfeld's and Voronoi's, in our DFT code", "nearest_atoms_of_the_replaced_atom_Å": {"O": [2.46, 2.46, 2.46, 2.46, 2.82, 2.82, 2.82, 2.82]}, "by_charge": {"+1": {"nearest_atoms_Å": {"O": [1.82, 1.82, 1.82, 1.82], "Ti": [2.9, 2.9, 2.91, 2.91]}, "guest_off_its_site_Å": 1.28, "largest_move_of_a_host_atom_Å": 0.13, "the_cell's_moment_μB": 2, "moment_on_the_guest_μB": 1.84, "highest_filled_orbital": {"eV": -0.59, "percent_on_the_guest": 0}, "lowest_empty_orbital": {"eV": 2.69, "percent_on_the_guest": 49}}, "0": {"nearest_atoms_Å": {"O": [2.0, 2.0, 2.0, 2.0], "Ti": [2.96, 2.96, 2.97, 2.97]}, "guest_off_its_site_Å": 0.91, "largest_move_of_a_host_atom_Å": 0.06, "the_cell's_moment_μB": 3, "moment_on_the_guest_μB": 2.69, "highest_filled_orbital": {"eV": -0.39, "percent_on_the_guest": 26}, "lowest_empty_orbital": {"eV": 3.15, "percent_on_the_guest": 0}}, "-1": {"nearest_atoms_Å": {"O": [1.98, 1.98, 2.06, 2.06], "Ti": [2.78, 2.79, 2.79, 2.8]}, "guest_off_its_site_Å": 1.42, "largest_move_of_a_host_atom_Å": 0.15, "the_cell's_moment_μB": 2, "moment_on_the_guest_μB": 2.02, "highest_filled_orbital": {"eV": 1.07, "percent_on_the_guest": 65}, "lowest_empty_orbital": {"eV": 3.23, "percent_on_the_guest": 2}}}}, "DD-RSH-CAM": {"moments_and_shares": "Hirshfeld's and Voronoi's, in our DFT code", "nearest_atoms_of_the_replaced_atom_Å": {"O": [2.45, 2.45, 2.45, 2.45, 2.83, 2.83, 2.83, 2.83]}, "by_charge": {"+1": {"nearest_atoms_Å": {"O": [1.82, 1.82, 1.82, 1.82], "Ti": [2.9, 2.9, 2.91, 2.91]}, "guest_off_its_site_Å": 1.26, "largest_move_of_a_host_atom_Å": 0.12, "the_cell's_moment_μB": 2, "moment_on_the_guest_μB": 2.05, "highest_filled_orbital": {"eV": -0.6, "percent_on_the_guest": 0}, "lowest_empty_orbital": {"eV": 3.04, "percent_on_the_guest": 46}}, "0": {"nearest_atoms_Å": {"O": [2.02, 2.02, 2.02, 2.02], "Ti": [2.98, 2.98, 2.98, 2.99]}, "guest_off_its_site_Å": 0.85, "largest_move_of_a_host_atom_Å": 0.06, "the_cell's_moment_μB": 3, "moment_on_the_guest_μB": 2.79, "highest_filled_orbital": {"eV": -0.58, "percent_on_the_guest": 0}, "lowest_empty_orbital": {"eV": 3.87, "percent_on_the_guest": 0}}, "-1": {"nearest_atoms_Å": {"O": [2.01, 2.01, 2.02, 2.02], "Ti": [2.97, 2.97, 2.98, 3.02]}, "guest_off_its_site_Å": 0.87, "largest_move_of_a_host_atom_Å": 0.22, "the_cell's_moment_μB": 2, "moment_on_the_guest_μB": 2.78, "highest_filled_orbital": {"eV": 1.15, "percent_on_the_guest": 1}, "lowest_empty_orbital": {"eV": 3.98, "percent_on_the_guest": 0}}}}}, "structure": {"host": {"relaxed_in": "r²SCAN", "relaxed_by": "our DFT code", "cell": {"a": 3.842, "c": 4.483}, "sites": [["Pb", "1a", 0, 0, 0], ["Ti", "1b", 0.5, 0.5, 0.4515], ["O", "1b", 0.5, 0.5, 0.8398], ["O", "2c", 0.5, 0, 0.3487]], "starting_structure": "a measured one from the Crystallography Open Database"}, "defect_in_r²SCAN": {"supercell_vectors_Å": [[7.685, -3.842, 4.483], [3.842, 7.685, -4.483], [-3.842, 7.685, 4.483]], "the_16_nearest_atoms_from_the_guest_by_charge_Å": {"+1": [["O", 1.81, 0.0, 0.24], ["O", -1.81, 0.0, 0.25], ["O", 0.0, 1.81, 0.25], ["O", 0.0, -1.81, 0.26], ["Ti", -1.99, -1.99, 0.7], ["Ti", 1.99, 2.0, 0.69], ["Ti", 2.01, -1.98, 0.69], ["Ti", -1.99, 2.0, 0.71], ["Pb", 0.02, 0.02, 3.26], ["O", -1.98, -1.99, -1.95], ["O", 2.01, -1.99, -1.94], ["O", -1.98, 2.01, -1.96], ["O", 2.01, 1.99, -1.95], ["O", 1.95, 1.94, 2.44], ["O", 1.97, -1.94, 2.45], ["O", -1.95, -1.96, 2.45]], "0, not settled": [["O", -1.89, 0.0, 0.65], ["O", 0.0, 1.89, 0.65], ["O", 1.89, 0.0, 0.65], ["O", 0.0, -1.89, 0.66], ["Ti", 1.95, 1.96, 1.08], ["Ti", -1.95, -1.95, 1.11], ["Ti", 1.96, -1.95, 1.1], ["Ti", -1.95, 1.96, 1.11], ["O", -1.93, -1.95, -1.57], ["O", 1.96, -1.94, -1.57], ["O", -1.94, 1.95, -1.57], ["O", 1.96, 1.95, -1.57], ["Pb", 0.02, 0.02, 3.6], ["Pb", -3.79, 0.0, -0.94], ["Pb", -0.01, -3.81, -0.93], ["Pb", -0.02, 3.82, -0.94]], "-1, not settled": [["O", -1.94, 0.01, 0.12], ["O", 1.94, 0.01, 0.12], ["O", 0.01, -2.04, 0.08], ["O", 0.0, 2.04, 0.06], ["Ti", -1.92, -1.94, 0.48], ["Ti", -1.91, 1.96, 0.49], ["Ti", 1.94, -1.94, 0.49], ["Ti", 1.93, 1.96, 0.48], ["Pb", 0.02, 0.02, 3.01], ["O", -1.97, -1.98, -2.16], ["O", -1.92, -1.94, 2.24], ["O", -1.91, 1.95, 2.25], ["O", 1.94, 1.96, 2.24], ["O", 2.0, -1.98, -2.18], ["O", -1.99, 2.0, -2.17], ["O", 1.96, -1.93, 2.26]]}}}, "notes": {"on all the methods": ["Charges from +1 to −1 were calculated, in a supercell of 60 atoms whose images lie 9.7 Å apart. There, at one mean-value k-point, away from Γ, VASP relaxed 62 defect structures with PBEsol, and then, with r²SCAN, the best at each charge that the defect held. A relaxation stops, often at its first step in the second functional, once it is predicted to gain under 4 meV more in the first or 8 meV in the second (16 after its first step), and that gain is counted. One that runs out of steps may have up to 50 meV left. The size correction (after Kumagai and Oba) uses a static permittivity of 17 to 52 by axis. Of the structures in PBEsol, 36 began from random distortions, at charges of +1, 0 and −1. Where PBEsol left other forms near the best there, the lowest few were relaxed in r²SCAN too. Last, two in PBEsol began from the best structure of a nearby charge. That stage found no clearly lower state that is counted.", "Only the nearest neighbours are listed, so longer bonds may be left out.", "Every value leaves out spin–orbit coupling, which in r²SCAN narrows the host's gap by 0.02 eV (1%).", "The host was relaxed with its symmetry kept. On a coarser k-mesh that both codes took, VASP's gap with the supercell's PAW files differs from our DFT code's in HSE06 by −0.065 eV (−2.1%), and in DD-RSH-CAM by −0.062 eV (−1.7%). The conduction-band bottom is set by our DFT code's gap, so depths below it from VASP's cells would change by as much against VASP's own.", "DD-RSH-CAM's share of exact exchange comes from the electronic permittivity in r²SCAN, and wasn't made self-consistent. Fitted to the screening in the random-phase approximation on r²SCAN's bands, its inverse range is 1.40 Å⁻¹.", "The search can still miss a lower structure. In 91 settled defects of a random sample, twelve further random starting structures at each charge that they held lowered the least energy at some Fermi level by over 0.1 eV in 11, in r²SCAN's first supercell. The median of those falls was 0.4 eV (17% of the gap), and the largest 1.9 eV. Counting unstable charges too, 27 of 424 states fell by over 0.1 eV. This record's values include no such further random structures.", "To scale any error here, 0.1 eV is 3.3% of this crystal's gap in HSE06. The tests and other runs of ours that the methods' notes cite mostly used earlier builds of the programs."], "on r²SCAN": ["Aligned by the mean electrostatic potential, HSE06's valence-band top lies 0.37 eV below r²SCAN's, and its conduction-band bottom 0.55 eV above r²SCAN's, whose gap is 2.14 eV with the supercell's settings. Unless it is said below, a deep level stays put while those edges move, so its depth changes by that edge's shift.", "With r²SCAN, VASP also relaxed the states that are stable or nearly so in a larger supercell, of 115 atoms whose images lie 12.2 Å apart, and corrected them likewise. That changed their energies by −0.04 eV at +1, −0.03 eV at 0 and +0.01 eV at −1. The results include those changes, while the structures and the relaxation that follows a capture are the first cell's. Any other charge takes the change of the nearest one that was repeated. Counting from the valence-band top, the first cell alone gave (+1/0) at 1.28 eV; (0/−1) at 2.31 eV.", "At a charge of +1, with two unpaired electrons and 89% of the atoms' spin on one Co, it has 4 O at 1.83 Å, where Pb had 8 O at 2.48 to 2.81 Å (of which 4 O are now 3.43 Å away), and lies 1.3 Å off the site. At a charge of 0, with three unpaired electrons and 89% of the atoms' spin on one Co, it has 4 O at 2.00 Å, where Pb had 8 O at 2.48 to 2.81 Å (of which 4 O are now 3.17 Å away), and lies 0.9 Å off the site. At a charge of −1, with two unpaired electrons and 80% of the atoms' spin on one Co, it has 4 O at 1.95 to 2.04 Å, where Pb had 8 O at 2.48 to 2.81 Å (of which 4 O are now 3.53 to 3.57 Å away), and lies 1.5 Å off the site.", "At a charge of +1 the defect can capture an electron from the conduction-band bottom, which frees 1.77 eV. The atoms then move, by 4.0 amu^½ Å in mass-weighted distance, and give 1.38 eV to phonons, so the emission peaks at 0.40 eV. Of that relaxation, 0.26 eV is the correction for the cell's size, mostly for the ions' polarisation beyond it. The motion and its forces are only those within the cell. The two states' parabolas cross 0.03 eV up, which is the classical barrier to capture without light. Any error in HSE06's gap passes into these energies. With the atoms held, the captured electron's level lies near its band as the supercell's own run has that, which needn't be at the edge from which these energies count. So it may be mixed with that band's states, which would weaken the forces, and the phonons' energy, the Huang–Rhys factor and any emission's width aren't settled. This isn't the light of a transition within Co's own d or f shells, which wasn't calculated. By these energies so much of what the capture frees goes to phonons that it would hardly give light, so its peak is only for information. In our tests of an earlier version of this method in GaN, emission peaks were 0.15 to 0.9 eV too low, or 4 to 26% of its gap.", "Where Co has a partly filled d or f shell, its levels are less sure, since r²SCAN misplaces such a shell. The spin isn't settled, since in the first supercell, with one unpaired electron the charge of 0 lies only about 0.01 eV higher than with three; and with no unpaired electrons the charge of −1 lies only about 0.12 eV higher than with two. The search stops at a charge of +1, though the defect may have more electrons to lose. So a level may be missing, and the formation energy too high where the Fermi level is low. Runs beyond it were made, but some didn't settle or moved atoms too far out for this cell.", "O₂ is taken as no richer than at 1000 K and 1 bar, and all else is at 0 K. With the Fermi level less than 0.27 eV above the valence-band top its energy is below zero, so it would form until it had pushed the Fermi level back.", "In such a compound of Pb and Ti, HSE06's gap may be too wide as well as too narrow, and the levels' depths err with it. The edges' error also passes into the formation energies of charged states, and of those with a shallow or localised carrier.", "The chemical potentials rest on energies at 0 K in r²SCAN, by our DFT code, of the elements, the host and any competing phases, each relaxed within its symmetry and searched for lower magnetic states in small cells. Those phases were picked from lists of known and predicted crystals by earlier calculations and learned potentials' estimates, so one may have been missed. Unmeasured cells that seem to be only the host with a little of the guest weren't counted."], "on HSE06": ["Our DFT code then relaxed the perfect cell and six of the defect's structures in HSE06, on the same lattice. The perfect cell's atoms moved by up to 0.04 Å, which gained 0.22 eV, and the defect's structures were given the same moves beforehand. The valence-band top and the gap of 3.12 eV are HSE06's by our DFT code for the crystal's own cell, whose atoms were relaxed likewise, but on a k-mesh and with its symmetry kept. That widened the gap by 0.06 eV.", "At each structure's end our DFT code searched for a lower electronic state, with the net spin free. The atoms were held in that search, so it can miss a state that is lower only once they have moved. For the states that count it found none more than 0.03 eV lower.", "At a charge of −1 the defect was also relaxed from the structure and spin that it has in DD-RSH-CAM, which gave no clearly lower state that it holds tightly.", "With r²SCAN, VASP also relaxed the states that are stable or nearly so in a larger supercell, of 115 atoms whose images lie 12.2 Å apart, and corrected them likewise. That changed their energies by −0.04 eV at +1, −0.03 eV at 0 and +0.01 eV at −1. HSE06 wasn't run in that cell, and its energies at those charges are given the same changes. Any other charge takes the change of the nearest one that was repeated.", "As the Fermi level rises through the gap, the defect's charge goes from +1 to 0, then −1. (+1/0) lies 0.94 eV above the valence-band top and 2.18 eV below the conduction-band bottom. (0/−1) lies 2.92 eV above the valence-band top and 0.19 eV below the conduction-band bottom.", "Counting from the valence-band top, the study from r²SCAN's energies, in HSE06's gap of 3.06 eV on r²SCAN's structure, has (+1/0) at 1.28 eV; (0/−1) at 2.35 eV.", "At a charge of +1, with two unpaired electrons and 91% of the atoms' spin on one Co, it has 4 O at 1.82 Å, where Pb had 8 O at 2.45 to 2.83 Å (of which 4 O are now 3.42 to 3.45 Å away), and lies 1.3 Å off the site. At a charge of 0, with three unpaired electrons and 90% of the atoms' spin on one Co, it has 4 O at 2.00 Å, where Pb had 8 O at 2.45 to 2.83 Å (of which 4 O are now 3.20 Å away), and lies 0.9 Å off the site. At a charge of −1, with two unpaired electrons and 84% of the atoms' spin on one Co, it has 4 O at 1.98 to 2.06 Å, where Pb had 8 O at 2.45 to 2.83 Å (of which 4 O are now 3.49 to 3.53 Å away), and lies 1.4 Å off the site.", "The defect's own relaxation in HSE06 gained 0.02 eV at +1, 0.01 eV at 0 and 0.04 eV at −1.", "At a charge of +1 the defect can capture an electron from the conduction-band bottom, which frees 2.18 eV. The atoms then move, by 3.7 amu^½ Å in mass-weighted distance, and give 1.57 eV to phonons, so the emission peaks at 0.61 eV. Of that relaxation, 0.30 eV is the correction for the cell's size, mostly for the ions' polarisation beyond it. The motion and its forces are only those within the cell. By the forces that set off that motion, the phonons' mean energy is 73 meV, and so the Huang–Rhys factor is 21. That makes the band 0.80 eV wide at half its height in the cold, and 0.85 eV at 300 K. The two states' parabolas cross 0.06 eV up, which is the classical barrier to capture without light. Any error in HSE06's gap passes into these energies. Stiff modes rule the phonons' mean energy, so the Huang–Rhys factor is a lower bound. This isn't the light of a transition within Co's own d or f shells, which wasn't calculated. By these energies so much of what the capture frees goes to phonons that it would hardly give light, so its peak and width are only for information. This hybrid's light, as it's calculated here, wasn't checked against measurement.", "Where Co has a partly filled d or f shell, its levels are less sure, since its starting structures and spins come from semilocal functionals, and a hybrid too can misplace such a shell. The search stops at a charge of +1, though the defect may have more electrons to lose. So a level may be missing where the Fermi level is low. Runs beyond it were made, but some didn't settle or moved atoms too far out for this cell.", "In such a compound of Pb and Ti, HSE06's gap may be too wide as well as too narrow, and the levels' depths err with it."], "on DD-RSH-CAM": ["Our DFT code then relaxed the perfect cell and six of the defect's structures in DD-RSH-CAM, on the same lattice. The perfect cell's atoms moved by up to 0.05 Å, which gained 0.43 eV, and the defect's structures were given the same moves beforehand. The valence-band top and the gap of 3.86 eV are DD-RSH-CAM's by our DFT code for the crystal's own cell, whose atoms were relaxed likewise, but on a k-mesh and with its symmetry kept. That widened the gap by 0.10 eV. DD-RSH-CAM's share of exact exchange falls from 100% at short range to 17% at long range, which is the inverse of the crystal's electronic permittivity, and is half way between at 0.3 Å. Where a band edge is made of d levels whose shell isn't full, DD-RSH-CAM's gap can be far too wide: by 1 to 3 eV in the monoxides from MnO to NiO (Liu et al., 2020, J. Phys.: Condens. Matter 32, 015502). In our tests it is 0.7 eV too wide in TiO₂, whose shell is empty, and in LiCoO₂, whose cobalt has no moment, it is 6.5 eV where HSE06 gives 4.2.", "At each structure's end our DFT code searched for a lower electronic state, with the net spin free. The atoms were held in that search, so it can miss a state that is lower only once they have moved. For the states that count it found none more than 0.03 eV lower.", "At a charge of −1 the defect was also relaxed from the structure and spin that it has in HSE06, which gave no clearly lower state that it holds tightly.", "With r²SCAN, VASP also relaxed the states that are stable or nearly so in a larger supercell, of 115 atoms whose images lie 12.2 Å apart, and corrected them likewise. That changed their energies by −0.04 eV at +1, −0.03 eV at 0 and +0.01 eV at −1. DD-RSH-CAM wasn't run in that cell, and its energies at those charges are given the same changes. Any other charge takes the change of the nearest one that was repeated.", "As the Fermi level rises through the gap, the defect's charge goes from +1 to 0, then −1. (+1/0) lies 0.37 eV above the valence-band top and 3.49 eV below the conduction-band bottom. (0/−1) lies 3.03 eV above the valence-band top and 0.83 eV below the conduction-band bottom.", "Counting from the valence-band top, the study from r²SCAN's energies, in HSE06's gap of 3.1 eV, has (+1/0) at 1.28 eV; (0/−1) at 2.35 eV. That puts (+1/0) 1.77 eV and (0/−1) 0.70 eV below HSE06's conduction-band bottom.", "At a charge of +1, with two unpaired electrons and 96% of the atoms' spin on one Co, it has 4 O at 1.82 Å, where Pb had 8 O at 2.44 to 2.84 Å (of which 4 O are now 3.43 to 3.45 Å away), and lies 1.3 Å off the site. At a charge of 0, with three unpaired electrons and 93% of the atoms' spin on one Co, it has 4 O at 2.02 Å, where Pb had 8 O at 2.44 to 2.84 Å (of which 4 O are now 3.18 Å away), and lies 0.9 Å off the site. At a charge of −1, with two unpaired electrons and 71% of the atoms' spin on one Co, it has 4 O at 2.01 Å, where Pb had 8 O at 2.44 to 2.84 Å (of which 4 O are now 3.17 to 3.20 Å away), and lies 0.9 Å off the site.", "The defect's own relaxation in DD-RSH-CAM gained 0.03 eV at +1, 0.03 eV at 0 and 1.08 eV at −1.", "At a charge of −1 the defect can capture a hole from the valence-band top, which frees 3.03 eV. The atoms then move, by 2.2 amu^½ Å in mass-weighted distance, and give 1.13 eV to phonons, so the emission peaks at 1.90 eV. Of that relaxation, 0.26 eV is the correction for the cell's size, mostly for the ions' polarisation beyond it. The motion and its forces are only those within the cell. By the forces that set off that motion, the phonons' mean energy is 78 meV, and so the Huang–Rhys factor is 14. That makes the band 0.70 eV wide at half its height in the cold, and 0.73 eV at 300 K. The two states' parabolas cross 0.80 eV up, which is the classical barrier to capture without light. Any error in DD-RSH-CAM's gap passes into these energies. Stiff modes rule the phonons' mean energy, so the Huang–Rhys factor is a lower bound. This isn't the light of a transition within Co's own d or f shells, which wasn't calculated. This hybrid's light, as it's calculated here, wasn't checked against measurement.", "Where Co has a partly filled d or f shell, its levels are less sure, since its starting structures and spins come from semilocal functionals, and a hybrid too can misplace such a shell. The search stops at a charge of +1, though the defect may have more electrons to lose. So a level may be missing where the Fermi level is low. Runs beyond it were made, but some didn't settle or moved atoms too far out for this cell."]}, "run_times": ["HSE06 single point, with a search for lower states, in our DFT code, 2 runs (60 atoms): 646 to 1,017 s each on 8 vCPUs (Intel Xeon).", "HSE06 relaxation, with a search for lower states, in our DFT code, 7 runs (60 atoms): 222 to 2,641 s each on 8 vCPUs (AMD EPYC, Intel Xeon).", "HSE06 band edges of the host in our DFT code (5 atoms): 8 s on 16 vCPUs (AMD EPYC).", "HSE06 relaxation of the host's own cell in our DFT code (5 atoms): 46 s on 8 vCPUs (Intel Xeon).", "HSE06 band edges of the host in our DFT code (5 atoms): 23 s on 8 vCPUs (Intel Xeon).", "DD-RSH-CAM single point, with a search for lower states, in our DFT code, 2 runs (60 atoms): 418 to 1,399 s each on 8 vCPUs (AMD EPYC, Intel Xeon).", "DD-RSH-CAM relaxation, with a search for lower states, in our DFT code, 8 runs (60 atoms): 459 to 12,887 s each on 8 vCPUs (AMD EPYC, Intel Xeon).", "DD-RSH-CAM band edges of the host in our DFT code (5 atoms): 13 s on 16 vCPUs (AMD EPYC).", "DD-RSH-CAM relaxation of the host's own cell in our DFT code (5 atoms): 74 s on 8 vCPUs (Intel Xeon).", "DD-RSH-CAM band edges of the host in our DFT code (5 atoms): 29 s on 8 vCPUs (AMD EPYC).", "HSE06 single point of a reference in our DFT code, 2 runs (1 to 2 atoms): 18 to 372 s each on 8 vCPUs (AMD EPYC).", "r²SCAN single point, with a search for lower states, in our DFT code, 4 runs (60 atoms): 53 to 287 s each on 8 vCPUs (AMD EPYC, Intel Xeon).", "r²SCAN single point of a reference in our DFT code, 2 runs (1 to 2 atoms): 4 to 17 s each on 8 vCPUs (AMD EPYC)."]}